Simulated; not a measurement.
{"formula": "ZrIr6Al5", "space_group": "Cmmm", "property": "optical response and colour of a metal", "method": {"name": "r²SCAN", "program": "dft", "known_error": "In our tests on 21 metals, its reflectance near 633 nm missed the measured one by 4 percentage points in the median, but by 19 to 28 in copper, TiN and AuAl₂, and in an earlier test by 38 in VN."}, "notes": ["The spectrum is that of independent particles, without local fields or spin–orbit coupling. The free electrons' damping isn't calculated, but taken as 0.1 eV. The transitions between bands are smeared by 0.1 eV, and their lifetimes, which would smooth peaks and dips, are left out.", "A reflectance is a flat surface's at normal incidence, and the colour is that of its mirror reflection in daylight. They and ε are means over polarisations. The film is free-standing and has that mean ε, and the sunlight is AM1.5G. The sphere is far smaller than the wavelength, and a value for a range is a mean over photon energy.", "The lowest plasmon is taken as the first energy at which ε₁ rises through zero with an ε₂ under 2, or under 5 if that zero is sharp. The strongest peak of energy loss can lie far higher. Over 8 eV ε₁ often grazes zero, so the plasmon can be many eV wide, and another zero could have counted. Its energy hasn't been tested against measurement."], "structure": {"cell": {"a": 4.182, "b": 12.563, "c": 6.519}, "sites": [["Zr", "2a", 0, 0, 0], ["Ir", "4l", 0, 0.5, 0.266], ["Ir", "8n", 0, 0.1696, 0.259], ["Al", "2d", 0, 0, 0.5], ["Al", "4i", 0, 0.3289, 0], ["Al", "4j", 0, 0.3342, 0.5]], "relaxed_in": "r²SCAN", "starting_structure": "a calculated one from the Alexandria database"}, "values": {"unscreened_plasma_energy_of_free_electrons_eV": 4.66, "least_unscreened_plasma_energy_over_polarisations_eV": 3.35, "polarisation_of_plasmon_and_onset": "along c", "lowest_plasmon_eV": 20.85, "interband_onset_eV": null, "reflectance_percent": {"450 nm": 43, "550 nm": 45, "633 nm": 51, "650 nm": 51}, "permittivity_at_633_nm": {"ε1": 4.5, "ε2": 13}, "interband_ε2": {"0.5 eV": 55, "0.75 eV": 41, "1 eV": 20, "1.25 eV": 14, "1.5 eV": 14, "2 eV": 13, "3 eV": 15, "5 eV": 11}, "colour_CIELAB": {"L*": 74, "a*": 3, "b*": 4, "C*": 5}, "sunlight_absorbed_by_an_opaque_piece_percent": 47, "daylight_through_a_10_nm_film_percent": 34, "width_of_hyperbolic_range_eV": 0.0, "absorption_of_a_small_sphere_in_water_um2_per_um3": {"400 to 700 nm": 14, "700 to 1350 nm": 5.5}, "mean_interband_ε2_from_800_to_2500_nm": 26}, "ground_state": {"method": "r²SCAN", "program": "dft", "energy_above_hull_meV_per_atom": 51, "magnetic_order": "none"}, "notes_on_the_results": {"notes": ["The free electrons' plasma energy is 4.66 eV (3.7 along a, 3.3 along b and 6.3 along c). The plasmon is given for light polarised along c, where the crystal conducts best. That polarisation's ε₁ first rises through zero at 2.70 eV, but with an ε₂ of 8.3 that is too damped to count as a plasmon. The lowest zero that is sharp, or has little loss, is the plasmon at 20.85 eV.", "For light polarised along c, the ε₂ of the transitions between bands is already over 1 at 0.3 eV, the lowest energy that is looked at, so no onset is given. A clear window, in which it stays under 1 just above the plasmon, is looked for only where the plasmon lies under 5 eV.", "At 633 nm, by axis, ε is 11 + 14i along a, 12 + 15i along b and −9.3 + 10i along c. Depending on the polarisation, it reflects 42% along a, 44% along b and 66% along c, a contrast of 24 points.", "The absorption of a small sphere of it in water has no strong, clear peak between 0.5 and 5 eV, but rises to 42 μm² per μm³ by 5 eV. The sphere's plasmon needs ε₁ near −3.5 and a small ε₂.", "From 1.06 eV to 2.69 eV, ε₁ is negative for one polarisation and positive for another, and that is the widest of several such stretches. But to count as hyperbolic it has to be larger in size than ε₂ in both, and no such range is 0.05 eV wide. Within that stretch it comes nearest at 1.52 eV, where ε is 11 + 14i along a, 12 + 13i along b and −18 + 16i along c."]}, "run_times": {"this_property": ["r²SCAN single point with independent-particle optics (12 atoms, 384 k-points, 155 bands, k·p interpolation between the k-points): 2.9 min on 4 vCPUs (AMD EPYC)."]}}